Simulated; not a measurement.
{"formula": "Ag2SnTe3", "space_group": "Cmc2_1", "property": "Seebeck coefficient against doping and temperature", "of": {"carriers": "electrons"}, "method": {"name": "Boltzmann equation at a constant relaxation time, on HSE06's bands with spin–orbit coupling, as our own script fitted them to its levels and r²SCAN's", "program": "The DFT code and BoltzTraP2 26.3.1", "known_error": "In our tests on five undoped semimetals at 300 K, it had the wrong sign in two, and missed the measured coefficients by 8 to 79 μV/K, while it gave another, Fe₂VAl, a false gap of about 1 eV. In later tests with the DFT code on ScAs and WSi₂, whose bands overlap by over 1 eV, it had the right signs, and missed their small coefficients by up to 7 μV/K. In our tests on 16 doped crystals with gaps under 1 eV in r²SCAN, it missed 66 measured coefficients by 20 μV/K in the median, and nine in ten by under 70."}, "notes": ["BoltzTraP2 interpolated the bands from 138 k-points that symmetry leaves distinct, and misses further points near the edges by about 3 meV.", "The undoped values hang on the gap, and the coefficient above all on the assumption that electrons and holes have the same relaxation time. At 300 K they hold only for a perfect crystal, since a real one's defects can outnumber so few carriers.", "Each mass is that of one parabolic band with as many electrons and the same conductivity or Seebeck coefficient. Those are of the electrons alone, and count the undoped crystal's own among them.", "The values without an axis are for grains of all orientations side by side.", "While one sign of carrier conducts, the coefficient depends on how the relaxation time changes with energy, and not on its length. The second set of values has scattering in proportion to the density of states, which in doped crystals missed measurements by more, nearly always falling short, and sometimes had the wrong sign.", "Doping only moves the Fermi level in the static crystal's bands, which is crude at 10²¹ per cm³. Phonon drag and polarons are left out, and whether the crystal can be so doped or so heated isn't calculated.", "The remaining notes are on the crystal's structure and ground state.", "The ground state's two gaps alone don't show whether spin–orbit coupling has inverted the bands.", "r²SCAN+rVV10 puts Cu's and Ag's filled d levels too high, so such a compound's gap is typically 0.6 to 1.1 eV too narrow, and can close.", "With spin–orbit coupling a gap in r²SCAN+rVV10 is usually too narrow, unless the bands are inverted, so it needn't be nearer the real one than the gap without."], "caution": "The crystal's structure or ground state is in some doubt; see the notes after the results.", "values": {"net_doping_per_cm3": [1e+18, 1e+19, 1e+20, 1e+21], "seebeck_coefficient_microvolt_per_K": {"300 K": [-169, -62, -82, -33], "600 K": [-286, -166, -137, -60], "900 K": [-171, -263, -186, -83]}, "seebeck_coefficient_with_scattering_by_density_of_states_microvolt_per_K": {"300 K": [-113, -4, 87, 28], "600 K": [-202, -47, 67, 73], "900 K": [-215, -128, 12, 103]}, "seebeck_coefficient_by_axis_microvolt_per_K": {"a": {"300 K": [-170, -62, -81, -38], "600 K": [-290, -165, -137, -64], "900 K": [-240, -272, -187, -86]}, "b": {"300 K": [-167, -62, -84, -41], "600 K": [-283, -168, -143, -68], "900 K": [-136, -262, -193, -88]}, "c": {"300 K": [-170, -62, -82, -23], "600 K": [-286, -165, -133, -50], "900 K": [-157, -258, -180, -76]}}, "conductivity_over_relaxation_time_1e18_per_ohm_m_s": {"300 K": [0.33, 2.2, 8.3, 34], "600 K": [0.23, 1.5, 6.8, 28], "900 K": [0.36, 0.91, 5.1, 23]}, "conductivity_over_relaxation_time_by_axis_1e18_per_ohm_m_s": {"a": {"300 K": [0.27, 1.8, 6.8, 27], "600 K": [0.19, 1.3, 5.6, 23], "900 K": [0.27, 0.74, 4.2, 19]}, "b": {"300 K": [0.29, 1.9, 7.4, 33], "600 K": [0.2, 1.4, 6.2, 28], "900 K": [0.34, 0.83, 4.7, 23]}, "c": {"300 K": [0.42, 2.8, 11, 40], "600 K": [0.29, 2.0, 8.7, 33], "900 K": [0.46, 1.2, 6.4, 27]}}, "undoped_seebeck_coefficient_microvolt_per_K": {"300 K": -453, "600 K": -234, "900 K": -117}, "undoped_seebeck_coefficient_with_scattering_by_density_of_states_microvolt_per_K": {"300 K": -639, "600 K": -321, "900 K": -226}, "undoped_seebeck_coefficient_by_axis_microvolt_per_K": {"a": {"300 K": -575, "600 K": -302, "900 K": -204}, "b": {"300 K": -389, "600 K": -192, "900 K": -74}, "c": {"300 K": -430, "600 K": -225, "900 K": -100}}, "undoped_conductivity_over_relaxation_time_1e18_per_ohm_m_s": {"300 K": 0.00059, "600 K": 0.06, "900 K": 0.33}, "undoped_conductivity_over_relaxation_time_by_axis_1e18_per_ohm_m_s": {"a": {"300 K": 0.00044, "600 K": 0.046, "900 K": 0.24}, "b": {"300 K": 0.00057, "600 K": 0.056, "900 K": 0.32}, "c": {"300 K": 0.00077, "600 K": 0.078, "900 K": 0.43}}, "undoped_carriers_of_each_sign_per_cm3": {"300 K": 1400000000000000.0, "600 K": 2.2e+17, "900 K": 2.4e+18}, "fermi_level_above_the_conduction_band_bottom_eV": {"300 K": [0.03, 0.17, 0.32, 0.49], "600 K": [-0.03, 0.11, 0.27, 0.47], "900 K": [-0.1, 0.01, 0.2, 0.43]}, "conductivity_mass_in_electron_masses": {"300 K": [0.086, 0.13, 0.34, 0.84], "600 K": [0.13, 0.18, 0.41, 1.0], "900 K": [0.3, 0.33, 0.56, 1.2]}, "seebeck_mass_in_electron_masses": {"300 K": [0.073, 0.098, 0.62, 1.1], "600 K": [0.11, 0.16, 0.58, 1.0], "900 K": [0.27, 0.31, 0.61, 0.96]}, "highest_power_factor_over_relaxation_time_1e10_W_per_m_K2_s": {"300 K": 7.3, "600 K": 17, "900 K": 23}, "doping_at_that_power_factor_per_cm3": {"300 K": 3e+20, "600 K": 3e+20, "900 K": 4e+20}, "seebeck_coefficient_at_that_power_factor_microvolt_per_K": {"300 K": -68, "600 K": -108, "900 K": -136}, "with_a_coefficient_of_at_least_100_microvolt_per_K": {"highest_power_factor_over_relaxation_time_1e10_W_per_m_K2_s": {"300 K": 0.96}, "doping_at_that_power_factor_per_cm3": {"300 K": 2e+18}, "seebeck_coefficient_at_that_power_factor_microvolt_per_K": {"300 K": -141}}, "gap_of_these_bands_eV": 0.38}, "structure": {"cell": {"a": 13.549, "b": 7.816, "c": 7.472}, "sites": [["Ag", "8b", 0.1654, 0.1611, 0], ["Sn", "4a", 0, 0.3297, 0.4764], ["Te", "4a", 0, 0.3265, 0.8597], ["Te", "8b", 0.1693, 0.17, 0.369]], "relaxed_in": "r²SCAN+rVV10", "starting_structure": "a calculated one from the Open Quantum Materials Database"}, "ground_state": {"method": "r²SCAN+rVV10", "program": "dft", "energy_above_hull_meV_per_atom": 48, "magnetic_order": "none"}, "notes_on_the_results": {"notes": ["The bands are r²SCAN's, corrected by a fit to HSE06's own levels at 50 k-points. Near the edges the fit misses a point that is left out of it by about 8 meV, on average.", "The bands have a gap of 0.38 eV, against a gap of 0.09 eV in r²SCAN with spin–orbit coupling.", "Within 0.3 eV of their bottom, the conduction bands have minima at Γ (one valley) and at a point near k = (1, 0.33, 0.27) (4 valleys, in one spin–orbit branch, 0.28 eV higher). Here k is in the reciprocal axes of the conventional cell. Valleys with a barrier of under 15 meV between them count as one. Where the coupling parts the spins, a valley that is named for a point may lie beside it.", "The undoped crystal's own electrons and holes change the coefficient by 10 μV/K or more up to 10¹⁸ per cm³ at 600 K and up to 10¹⁹ at 900 K, and the second set's often at heavier doping and lower temperature too. Those values hang on the gap, and on giving electrons and holes the same relaxation time.", "The highest power factor is sought among the dopings of 10¹⁷ to 10²¹ per cm³ that give the coefficient the carriers' own sign, and leave the Fermi level within 0.5 eV of the gap. At 300 K its coefficient is under 100 μV/K in size, so the carriers' own conduction of heat would leave a poor thermoelectric.", "The remaining notes are on the crystal's structure and ground state.", "Another structure of this formula, one built by analogy in space group Cc, lies 9 meV per atom below the crystal."]}, "run_times": {"this_property": ["r²SCAN single point, 2 runs (12 atoms): 14 s (3×3×3 k-mesh) and 23 s (90 k-points) on 4 vCPUs (AMD EPYC).", "r²SCAN single point with band energies (12 atoms, 72 k-points, bands at 76 k-points): 23 s on 16 vCPUs (AMD EPYC).", "r²SCAN single point with band energies, 2 runs (12 atoms, 72 k-points, bands at 4 k-points): 22 to 23 s each on 4 vCPUs (AMD EPYC).", "r²SCAN+SOC single point with band energies, 8 runs (12 atoms, 60 k-points): from 27 s (bands at 4 k-points) to 70 s (bands at 50 k-points) on 16 vCPUs, summing to 6.2 min.", "Gaussian-process model of a hybrid's correction to the bands, 4 runs: 1 to 2 s each on 4 vCPUs (Intel Xeon), summing to 7 s.", "HSE06+SOC single point with band energies, 7 runs (12 atoms, 3×3×3 k-mesh, bands at 6 k-points, light settings): 2.0 to 5.4 min each on 32 vCPUs, summing to 21 min.", "BoltzTraP2, band interpolation and Boltzmann transport (12 atoms, 12 bands, 138 irreducible k-points): 5 s on 4 vCPUs (Intel Xeon).", "BoltzTraP2, band interpolation and search for valleys (12 atoms, 12 bands, 138 irreducible k-points): 4 s on 4 vCPUs (Intel Xeon).", "Together these used 13 vCPU-hours."]}}